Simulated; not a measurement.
{"property": "migration barrier of a dopant or an impurity", "host": "Sc2O3", "host_structure": "bixbyite", "guest": "Mg", "defect": "interstitial Mg", "charge": 2, "unpaired_electrons": 0, "choice_of_charge": "Only this charge was tried. It needn't be the stable one at a given Fermi level.", "definition": "The highest point of the lowest path that was found on which the guest can travel without end in at least one direction, counted from the defect's lowest form (a form is a relaxed local minimum), at a fixed charge and spin. As for diffusion in equilibrium, the path needn't pass through that form, though a guest that starts there has to get out of it first. The guest may take a host atom's site while that atom stays beside it (within 3.3 Å for the lowest form, unless the path has a lower one, and about 4.7 Å on the way, or 0.3 Å more in the larger cell). It leaves out the energy to form the defect, and any trapping at others.", "method": "Plane-wave PAW DFT in our DFT code, on the host's r²SCAN lattice, with the supercell fixed and all atoms free. Forms were relaxed from many starts and joined by climbing-image elastic bands, in r²SCAN at 420 eV, in 80 sites with one mean-value k-point. The search then went on from its low forms and hops in 320 sites with the Γ point. In all it took 98 relaxations and 46 bands in r²SCAN. r²SCAN's barrier is from single points on the deciding structures, at 520 eV with one mean-value k-point. HSE06's adds to each of those the change from r²SCAN to HSE06 in the 80-site cell, where both relaxed the forms and the bands. HSE06 had no search of its own. The barrier has no spin polarisation. Single points at 420 eV, with the searches' k-points, then tested the lowest form and the highest saddle against r²SCAN's triplet and, if that lay under 2.5 eV above, against a start with opposite spins. Warnings about magnetism can come from those. A charged cell has a uniform background, and no correction, which would nearly cancel in a barrier. There is no zero-point, thermal, spin–orbit or added dispersion term.", "known_errors": "Against measured barriers of interstitials, r²SCAN missed 13 in covalent semiconductors, mostly silicon, by 0.11 eV on average (at worst 0.75 too low); 5 of H, Li and He in TiO₂, SnO₂ and In₂O₃ by 0.42 eV on average (at worst 1.15 too low); and 10 loosely measured ones, most in nitrides, by 0.43 eV on average (at worst 1.15 too low). HSE06 did about as well. None was of a halogen or in HfO₂, ZrO₂ or Al₂O₃, and a measured barrier can include trapping or be along a harder direction. The search can miss a lower form or path. A second one, with other random starts and twice the effort, moved 3 of 97 barriers by over 0.1 eV. VASP, on the same structures, came within 0.02 eV of 18 r²SCAN barriers of closed-shell defects in hosts with a gap, on average, and 0.11 at worst.", "doubts": ["Some of these results are doubtful; see the notes after them."], "migration_barrier_eV": {"r2SCAN": 1.61, "HSE06": 1.54}, "r2SCAN_barrier_is_for_travel": "in all three dimensions", "directions": {"about": "These are r²SCAN's as relaxed, and those by extent count from form A. Directions and planes are in the conventional cell, and stand for their equivalents, which together may span more dimensions than one path does. All but the lowest had a lighter search, and so are upper bounds.", "r2SCAN_barriers_by_extent_of_travel_eV": {"in all three dimensions": 1.61}}, "path": {"about": "Structures and energies here are r²SCAN's as relaxed, before the final single points, and energies count from form A. A letter stands for all of a form's copies by symmetry, and a hop may be taken either way. Up to five of the lowest forms are listed, with those on the path. Other atoms than those named may lie well off their sites.", "forms": {"A": {"r2SCAN_energy_eV": 0.0, "is": "Mg between the sites. Nearest to the guest are 6 O at 2.05 to 2.14 Å."}, "B": {"r2SCAN_energy_eV": 0.24, "is": "Mg between the sites. Nearest to the guest are 6 O at 2.07 Å."}, "C": {"r2SCAN_energy_eV": 0.64, "is": "Mg between the sites. Nearest to the guest are 4 O at 1.86 to 1.97 Å."}, "D": {"r2SCAN_energy_eV": 0.84, "is": "Mg 0.8 Å from a site of Sc, with a displaced Sc atom 2.7 Å from it. Nearest to the guest are 3 O at 1.95 Å."}, "E": {"r2SCAN_energy_eV": 1.05, "is": "Mg 0.4 Å from a site of Sc, with a displaced Sc atom 2.6 Å from it. Nearest to the guest are 5 O at 1.95 to 2.24 Å."}}, "hops": [{"hop": 1, "between": ["C", "A"], "largest_moves": "Mg by 2.1 Å", "r2SCAN_energies_along_it_eV": [0.64, 1.02, 1.61, 1.13, 0.32, 0.0], "is_the_highest": true}], "a_sequence_of_hops_that_repeats": [1, 1], "at_the_highest_saddle": "Nearest to the guest are 3 O at 1.81 to 1.85 Å."}, "r2SCAN_as_relaxed_by_sites_in_the_supercell_eV": {"80": 1.54, "320": 1.61, "80, for the larger cell's form and saddle": 1.54}, "structures": {"about": "The cells are the host's r²SCAN ones. The atoms are those within 4.5 Å of the guest, in Å from it, as r²SCAN relaxed them. The saddle needn't lie beside the lowest form.", "space_group": "Ia-3 (206)", "conventional_cell_ang": [[9.835, 0.0, 0.0], [0.0, 9.835, 0.0], [0.0, 0.0, 9.835]], "supercell_ang": [[-9.835, 9.835, 9.835], [9.835, -9.835, 9.835], [9.835, 9.835, -9.835]], "lowest_form": ["Mg 0.00 0.00 0.00", "O 0.09 -2.05 -0.04", "O -2.05 0.04 -0.09", "O 0.04 0.09 2.05", "O -0.23 0.08 -2.12", "O 2.12 -0.23 -0.08", "O 0.08 2.12 0.23", "Sc -1.48 -1.48 1.48", "Sc -1.36 1.72 -1.37", "Sc 1.37 -1.36 -1.72", "Sc 1.72 1.37 1.36", "O 0.11 2.78 -2.41", "O 2.41 0.11 -2.78", "O 2.78 2.41 -0.11", "O -2.57 -2.68 0.30", "O -2.68 -0.29 2.58", "O -0.29 -2.57 2.68", "Sc -1.23 -3.32 -1.23", "Sc -3.32 1.23 1.23", "Sc 1.23 -1.23 3.33", "O 0.10 -2.64 -2.75", "O -2.64 2.75 -0.09", "O 2.75 0.10 2.64", "Sc 0.89 1.25 -3.68", "Sc 3.68 0.89 -1.24", "Sc 1.25 3.68 -0.88", "Sc -3.70 -1.24 -0.87", "Sc 0.87 -3.70 1.24", "Sc -1.24 0.87 3.70", "Sc -1.23 -1.23 -3.68", "Sc 3.68 -1.23 1.23", "Sc -1.23 3.68 1.24", "O -2.60 -2.15 -2.38", "O -2.15 2.38 2.60", "O 2.38 -2.60 2.15", "O -2.58 2.36 -2.83", "O 2.83 -2.58 -2.35", "O 2.36 2.83 2.58"], "highest_saddle": ["Mg 0.00 0.00 0.00", "O 0.48 1.54 0.83", "O -1.60 -0.44 0.79", "O 0.64 -0.86 -1.51", "Sc -1.04 -2.25 -0.69", "Sc 2.34 0.71 -0.81", "Sc -0.64 0.60 2.51", "O 0.98 1.79 -1.93", "O -1.66 1.80 -1.45", "Sc -0.57 0.50 -2.77", "O 2.75 -0.68 0.71", "O -2.04 -0.85 -1.94", "O 0.56 -2.99 0.34", "Sc -0.20 3.05 -0.57", "Sc -3.08 0.49 -0.58", "O 0.93 -0.74 2.94", "Sc 1.88 -2.27 1.89", "Sc 1.89 2.66 1.94", "O 3.24 2.00 0.40", "O -2.13 -3.14 0.78", "Sc -3.04 -1.60 1.93", "O 3.40 -0.47 -1.95", "Sc 1.92 -1.62 -3.08", "O -1.76 -0.85 3.47", "O 0.59 1.94 3.49", "O -2.14 1.85 3.03", "O 0.52 -0.44 -4.21", "O 0.96 4.16 0.82", "O -4.30 -0.90 0.39", "O -3.95 1.79 0.82", "O -1.73 4.05 0.36", "O -1.72 -3.61 -1.92", "Sc 4.00 -1.97 -0.57"]}, "notes_on_the_results": {"doubts": ["1 of the search's elastic bands or relaxations gave no result, which could hide a lower path."]}, "warnings_in_any_run_including_those_set_aside": {"cutoff_below_recommended": "The cutoff of 420 eV is below the recommended 500 eV.", "neb_end_point": "The last end point is at least 0.842 eV higher than another geometry on the same side of the energy maximum, so the barrier from this end point is underestimated.", "lost_moment": "An atom or the cell lost its initial magnetic moment."}, "run_times": ["a first look at one charge, with several r²SCAN relaxations side by side, in our DFT code (81 atoms): 210 s on 16 vCPUs (Intel Xeon).", "a stretch of the search, which is many r²SCAN relaxations and elastic bands, in our DFT code, 2 runs (81 to 321 atoms): 1,450 to 3,871 s each on 16 vCPUs (AMD EPYC).", "r²SCAN single point, in our DFT code, 2 runs (81 atoms): 19 to 20 s each on 16 vCPUs (AMD EPYC).", "r²SCAN single point, at the higher cutoff and on the finer mesh, in our DFT code, 2 runs (321 atoms): 139 to 145 s each on 16 vCPUs (AMD EPYC).", "relaxations in r²SCAN and then in HSE06, in our DFT code (81 atoms): 84 s on 16 vCPUs (AMD EPYC).", "elastic bands in r²SCAN and then in HSE06, with their ends' relaxations, in our DFT code (81 atoms): 231 s on 16 vCPUs (AMD EPYC).", "HSE06 single point, in our DFT code (81 atoms): 49 s on 16 vCPUs (AMD EPYC).", "r²SCAN single points that test a closed shell against spin-polarised states, in our DFT code, 3 runs (81 to 321 atoms): 46 to 404 s each on 16 vCPUs (AMD EPYC)."]}